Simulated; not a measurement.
{"formula": "Sr2Ge2Se5", "space_group": "P2_1/c", "property": "point defect", "of": {"defect": "interstitial H"}, "method": {"name": "r²SCAN+rVV10 supercell at one k-point, searched from several starting structures in PBEsol, corrected for its size, and set against HSE06's band edges", "program": "VASP 6.6.1, with our DFT code for the band edges and the permittivity, and pydefect 0.10.1 for the correction", "known_error": "Hydrogen's levels were 0.07 eV from measured ones on average in eight semiconductors; formation energies were 0.5 eV off for Schottky and Frenkel pairs, nearly all in halides, and a like calculation of neutral oxygen vacancies was 0.8 eV off."}, "notes": ["Charges from +1 to −1 were calculated, in a supercell of 72 atoms whose images lie 12.1 Å apart. There, at one mean-value k-point, away from Γ, VASP relaxed 13 defect structures with PBEsol, and then, with r²SCAN+rVV10, the best at each charge that the defect held. A relaxation stops, often at its first step in the second functional, once it is predicted to gain under 4 meV more in the first or 8 meV in the second, and that gain is counted. One that runs out of steps may have up to 50 meV left. The size correction (after Kumagai and Oba) uses a static permittivity of 11.5 to 15.6 by axis.", "H₂ is taken as no richer than at 1000 K and 1 bar, and all else is at 0 K.", "Only its likeliest places were calculated, so a lower one may have been missed. Only the nearest neighbours are listed, so longer bonds may be left out.", "The remaining notes are on the crystal's structure and ground state.", "The gap in r²SCAN+rVV10 is typically 20 to 30% too narrow, by our tests."], "caution": "Some of these results are doubtful; see the notes after them.", "values": {"host_band_gap_eV": 2.15, "stable_charges": [1, -1], "further_charges_may_be_stable": true, "transition_levels": [{"charges": "+1/-1", "above_valence_band_eV": 1.59, "below_conduction_band_eV": 0.55}], "formation_energy_with_fermi_level_at_valence_band_top_eV": {"+1": 0.2, "-1": 3.39}, "formation_energy_with_fermi_level_in_mid_gap_eV": 1.27, "growth_for_these_energies": {"favours_the_defect": "most", "chemical_potentials_from_elements_at_0_K_eV": {"H": -0.71}, "in_equilibrium_with": ["H₂ gas at 1000 K and 1 bar"]}}, "structure": {"cell": {"a": 8.451, "b": 12.29, "c": 12.094, "beta": 130.58}, "sites": [["Sr", "4e", 0.0142, 0.1625, 0.4685], ["Sr", "4e", 0.4597, 0.6971, 0.5211], ["Ge", "4e", 0.1589, 0.0507, 0.1638], ["Ge", "4e", 0.4861, 0.0195, 0.6879], ["Se", "4e", 0.0656, 0.2056, 0.2214], ["Se", "4e", 0.0996, 0.0887, 0.9406], ["Se", "4e", 0.253, 0.5575, 0.9575], ["Se", "4e", 0.3224, 0.5079, 0.286], ["Se", "4e", 0.4776, 0.7125, 0.7928]], "relaxed_in": "r²SCAN+rVV10", "starting_structure": "a calculated one from the Materials Project"}, "ground_state": {"method": "r²SCAN+rVV10", "program": "our DFT code", "energy_above_hull_meV_per_atom": 0, "magnetic_order": "none"}, "notes_on_the_results": {"notes": ["Aligned by the mean electrostatic potential, HSE06's valence-band top lies 0.30 eV below r²SCAN+rVV10's, and its conduction-band bottom 0.21 eV above r²SCAN+rVV10's, whose gap is 1.63 eV with the supercell's settings. Unless it is said below, a deep level stays put while those edges move, so its depth changes by that edge's shift.", "The level (+1/−1) is where those two charges cross, but the charge 0 may be stable between them, since the search for a trapped electron found only one that has at most a quarter of its orbital on any one atom, and whose depth this method can't give. Such a carrier can still be a small polaron that one atom shares with its neighbours. By r²SCAN or r²SCAN+rVV10, with the self-interaction taken out, most that we examined had over two thirds of their orbital on seven atoms. The charge of −1 may not be stable at all, since the state at a charge of 0 may lie lower.", "At a charge of +1, it has 1 Se at 1.51 Å. At a charge of −1, it has 1 Ge at 1.62 Å.", "These further numbers aren't settled. A state at a charge of 0 isn't counted, since a carrier might trap itself more deeply. If it is counted, then by r²SCAN+rVV10's own states, at +1, 0 and −1, (+1/0) lies 0.06 eV inside the conduction band. A carrier in a wide orbital is counted from its band edge there, and moves with it from r²SCAN to HSE06. The energy of an electron in a wide orbital depends on the cell. At its one k-point, the perfect crystal's lowest empty level lies 0.35 eV above the conduction-band bottom. At a charge of 0 the search for a trapped electron found one that is bound by 0.30 eV, but only 20% of it lies on its leading atom. The distortion that traps the electron costs 0.44 eV, so that its light would peak at 1.40 eV."]}, "run_times": {"this_property": ["Our DFT code, r²SCAN single point (36 atoms, 12 k-points): 48 s on 4 vCPUs (AMD EPYC).", "Our DFT code, r²SCAN single point (36 atoms, 54 k-points): 38 s on 16 vCPUs (AMD EPYC).", "Our DFT code, r²SCAN single point with band energies, 3 runs (36 atoms, 12 k-points): from 33 s (bands at 29 k-points) to 57 s (bands at 54 k-points) on 16 vCPUs (AMD EPYC), summing to 2.0 min.", "Our DFT code, HSE06 single point with band energies (36 atoms, 8 k-points, bands at 2 k-points): 6.0 min on 32 vCPUs (AMD EPYC).", "Our DFT code, r²SCAN single point with band energies (36 atoms, 24 k-points, bands at 4 k-points): 19 s on 16 vCPUs (AMD EPYC).", "Our DFT code, r²SCAN DFPT Γ-point phonons, permittivity and Born charges with their ground state (36 atoms, 24 k-points, further k-points of its own for the field's response): 7.3 min on 16 vCPUs (AMD EPYC).", "pydefect, finite-size charge corrections, 27 runs: 2 to 3 s each on 4 vCPUs (AMD EPYC), summing to 62 s.", "Its runs, timed or not, include those on the perfect crystal, and any on an element, but not those behind its hull of competing phases."]}}